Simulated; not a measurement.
{"formula": "YPd3Au3", "space_group": "R-3", "property": "Mössbauer parameters", "of": {"nucleus": "197Au"}, "method": {"name": "r²SCAN", "program": "dft", "known_error": "Those of linear gold(I) were 11 to 38% too small, and those of square-planar gold(III) up to 1.9 mm/s off, most of all where the measured one is near zero."}, "notes": ["Spin–orbit coupling is left out, which can move the gradients at and beside Au. In our tests it moved some heavy elements' by next to nothing, and Bi's in Bi₂Se₃ by over half."], "structure": {"cell": {"a": 7.686, "c": 14.408}, "sites": [["Y", "6c", 0, 0, 0.2394], ["Pd", "18f", 0.0433, 0.2392, 0.9218], ["Au", "18f", 0.0354, 0.2384, 0.4193]], "relaxed_in": "r²SCAN", "starting_structure": "a calculated one from the Alexandria database"}, "values": {"sites": {"Au": {"isomer_shift_mm_per_s": null, "quadrupole_splitting_mm_per_s": 1.36, "Vzz_1e21_V_per_m2": 12.3, "asymmetry": 0.48, "Vzz_axis": "at 73° to its shortest bond (to Pd)"}}}, "ground_state": {"method": "r²SCAN", "program": "dft", "energy_above_hull_meV_per_atom": 59, "magnetic_order": "none"}, "notes_on_the_results": {"notes": ["The parameters are for atoms at rest. Velocities are for the γ ray of 77.3 keV. The splitting has the sign of eQVzz, for the ground level's tabulated quadrupole moment Q of +547 mb (Stone, IAEA, INDC(NDS)-0833, 2021).", "At Au the isomer shift comes out as +2.03 mm/s.", "By Löwdin's projections in the DFT code, Au's d orbitals hold 9.70 electrons, and dxy + dx²−y² − (dxz + dyz)/2 − dz² is +0.03, with z along the axis of Vzz. These counts move charge from anions to cations, so they compare only between sites with like neighbours, and to about 0.03 electron. A positive imbalance makes Vzz more positive, but uneven p orbitals, which aren't counted, often outweigh it.", "The isomer shift is against a source in Pt, from the density at the nucleus by a straight line that is fitted to the measured shifts of 12 sites. It misses those by nearly a fifth of their range, so the shift isn't given as a value."]}, "run_times": {"this_property": ["r²SCAN single point with electric field gradients (14 atoms, 10×10×10 k-mesh): 55 s on 16 vCPUs (Intel Xeon).", "r²SCAN single point with electric field gradients on a coarser k-mesh as a check (14 atoms, 400 k-points): 56 s on 4 vCPUs (Intel Xeon).", "r²SCAN single point (14 atoms, 400 k-points): 19 s on 16 vCPUs (Intel Xeon).", "Together these used 23 vCPU-minutes."]}}